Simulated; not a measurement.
{"formula": "Cs2CuMnCl6", "space_group": "P4/nmm", "property": "lattice thermal conductivity", "of": {"temperature_K": 300}, "method": {"name": "the phonons' Boltzmann equation with three-phonon, four-phonon and isotope scattering but none by spins, and wave-like tunnelling between branches, on forces from r²SCAN+U+rVV10", "program": "The DFT code, phono3py 4.13 and FourPhonon 1.3, with our own scripts for the force constants", "known_error": "In our test of r²SCAN near 300 K on 7 crystals with such strongly damped phonons, it was typically a factor of 1.4 from the measured value, and mostly too low. None of those was a metal or a magnet, or held hydrogen."}, "notes": ["The crystal is taken as perfectly ordered, and any mixing of its elements on one kind of site, as in a solid solution, would usually lower the conductivity, and greatly if their masses differ widely.", "The conductivity is a mean over directions, for the perfect lattice as it is at 0 K, whether or not that survives to this temperature.", "The force constants were fitted to the forces in 32 randomly displaced supercells, with Born charges found by perturbation theory with PBEsol+U, on the crystal as relaxed in that, with a U of 7 eV on Cu and 3.9 eV on Mn.", "The forces are those of the ferrimagnetic state that was calculated, at 0 K. Heat that the spins carry is left out, and so is their scattering of phonons. That scattering would lower the lattice's part, above all where the spins are disordered. In our test at 300 K, MnF₂, MnO and MnTe, and NiO and Fe₂O₃ with a U, came out at 0.7 to 1.4 times their measured conductivities, but Cr₂O₃ at 3.4 times.", "The strongest bonds set the cubic forces' share, which says little of a loosely held atom.", "The carriers' medians are weighted by the heat that each mode carries, and that of the free path needn't be the product of the other two. These medians follow whichever modes still carry the heat, so more scattering can raise them.", "Branches are counted from the lowest at each wavevector.", "The phonons' mesh has 405 wavevectors, and a listed mode's share of the heat is that of all its equivalent wavevectors together. The modes nearest Γ also stand for the longer waves that the mesh misses, so their shares, and those of the lowest frequencies, depend on the mesh. The four-phonon rates are sampled at random, so the lifetime and share of a mode that is scattered mostly that way can be far off.", "Tunnelling between branches is in the conductivity, and is left out of the shares of the heat and of the medians.", "An element's sites are numbered in the order in which the structure lists them.", "The heat capacity and the diffusivity too are the vibrations' alone.", "Wavevectors q are in the reciprocal axes of the conventional cell.", "The remaining notes are on the crystal's structure and ground state.", "r²SCAN binds monovalent Cu in halides too weakly against divalent Cu and the metal, by 0.3 to 0.5 eV for each Cu atom in our tests against measurement. So it makes the real CuCl, CuBr and CuI unstable, and halides with less Cu too stable.", "r²SCAN+U+rVV10 can choose the wrong magnetic order, or give one to a crystal that really has none."], "caution": "Some of these results are doubtful; see the notes after them.", "structure": {"origin_choice": 2, "cell": {"a": 6.958, "c": 10.555}, "sites": [["Cs", "2a", 0.75, 0.25, 0], ["Cs", "2b", 0.75, 0.25, 0.5], ["Cu", "2c", 0.25, 0.25, 0.2492], ["Mn", "2c", 0.25, 0.25, 0.7501], ["Cl", "2c", 0.25, 0.25, 0.5244], ["Cl", "2c", 0.25, 0.25, 0.976], ["Cl", "8j", 0.014, 0.014, 0.2498]], "relaxed_in": "r²SCAN+U+rVV10 (U = 1.7 eV on Mn)", "starting_structure": "a calculated one from the Alexandria database"}, "values": {"conductivity_W_per_m_K": 0.85, "conductivity_by_axis_W_per_m_K": {"a": 0.99, "b": 0.99, "c": 0.58}, "isotopically_pure_conductivity_W_per_m_K": 0.86, "conductivity_in_100_nm_grains_W_per_m_K": 0.75, "conductivity_by_axis_within_one_100_nm_grain_W_per_m_K": {"a": 0.87, "b": 0.87, "c": 0.49}, "frequency_below_which_heat_is_carried_in_100_nm_grains_cm-1": {"50%": 44, "90%": 111}, "percent_of_heat_by_the_lowest_three_branches_in_100_nm_grains": 52, "lattice_thermal_diffusivity_mm2_per_s": 0.55, "isochoric_heat_capacity_MJ_per_m3_K": 1.56, "heat_carriers": {"median_free_path_nm": 7.8, "median_speed_km_per_s": 1.9, "median_lifetime_ps": 4.0, "percent_of_heat_capacity_that_carries_half_the_heat": 1.2}, "frequency_below_which_heat_is_carried_cm-1": {"50%": 38, "90%": 101}, "percent_of_heat_by_frequency_cm-1": {"0 to 20": 18, "20 to 40": 35, "40 to 60": 17, "60 to 80": 9, "80 to 100": 10, "100 to 120": 3, "120 to 140": 2, "140 to 160": 2, "over 160": 4}, "percent_of_heat_by_branch": {"1": 19, "2": 20, "3": 19, "4": 5, "5": 5, "6": 1, "7 to 60": 31}, "modes_that_carry_the_most_heat": [{"branch": 3, "at": "q = (1/9, 0, 0)", "equivalent_wavevectors": 4, "frequency_cm-1": 22, "speed_km_per_s": 4.1, "lifetime_ps": 18, "percent_of_heat": 6.0}, {"branch": 3, "at": "q = (1/9, 0, 1/5)", "equivalent_wavevectors": 8, "frequency_cm-1": 29, "speed_km_per_s": 3.6, "lifetime_ps": 8.1, "percent_of_heat": 3.9}, {"branch": 1, "at": "q = (1/9, 0, 1/5)", "equivalent_wavevectors": 8, "frequency_cm-1": 17, "speed_km_per_s": 2.0, "lifetime_ps": 18, "percent_of_heat": 2.8}, {"branch": 1, "at": "q = (1/9, 0, 0)", "equivalent_wavevectors": 4, "frequency_cm-1": 11, "speed_km_per_s": 2.1, "lifetime_ps": 30, "percent_of_heat": 2.7}, {"branch": 3, "at": "q = (1/9, 1/9, 1/5)", "equivalent_wavevectors": 8, "frequency_cm-1": 35, "speed_km_per_s": 3.4, "lifetime_ps": 6.6, "percent_of_heat": 2.5}, {"branch": 3, "at": "q = (0, 0, 1/5)", "equivalent_wavevectors": 2, "frequency_cm-1": 19, "speed_km_per_s": 2.9, "lifetime_ps": 20, "percent_of_heat": 2.1}, {"branch": 2, "at": "q = (1/9, 1/9, 1/5)", "equivalent_wavevectors": 8, "frequency_cm-1": 23, "speed_km_per_s": 2.3, "lifetime_ps": 12, "percent_of_heat": 2.1}, {"branch": 2, "at": "q = (1/9, 0, 1/5)", "equivalent_wavevectors": 8, "frequency_cm-1": 18, "speed_km_per_s": 2.1, "lifetime_ps": 12, "percent_of_heat": 2.0}], "heat_capacity_weighted_anharmonic_linewidth_percent_of_frequency": 6.5, "cubic_forces_at_classical_thermal_displacements_percent_of_harmonic": 26, "four_phonon_percent_of_heat_carrying_phonons_scattering": 17, "tunnelling_percent_of_conductivity": 19}, "ground_state": {"method": "r²SCAN+U+rVV10", "program": "dft", "energy_above_hull_meV_per_atom": 7, "magnetic_order": "ferrimagnetic"}, "notes_on_the_results": {"notes": ["The conductivity would be 22% higher without four-phonon scattering, and unchanged in the relaxation-time approximation.", "Our own correction for the longest sound waves, which phono3py's mesh samples poorly, gives 10% of the conductivity.", "The grains' walls are taken to scatter every phonon. The conductivity in grains includes 0.16 W/(m K) of tunnelling, which was calculated again with the walls' scattering added to the modes' widths. The values by axis within one grain include tunnelling.", "Tunnelling isn't calculated again for the mean values without four-phonon scattering and with one isotope of each element, but is held at 0.16 W/(m K).", "By the fitted force constants, the lowest optical mode at Γ is 51 cm⁻¹, moving the atoms mostly along c, with 85% of its kinetic energy on Cu and 13% on Cl; and the lowest mode of the waves that double the cell, at Z, is 32 cm⁻¹, moving the atoms mostly perpendicular to c, with 50% of its kinetic energy on Cs (48% on Cs1) and 31% on Cl (20% on Cl3). Under 40 cm⁻¹ the fit can be off by tens of cm⁻¹, and can hide a weak instability. A mode can be low because its atoms are heavy, so these shares needn't show which atom is held most loosely.", "At 300 K its phonons are strongly damped. Heat then also shifts their frequencies, which is left out, and can change the value by a third or more.", "A separate calculation of its harmonic spectrum, by frozen waves, found no imaginary mode at its own wavevectors.", "The remaining notes are on the crystal's structure and ground state.", "The crystal's structure is within 0.1 Å of space group I4/mmm.", "The crystal's relaxation began in space group I4/mmm with 10 atoms in the primitive cell, and didn't keep that symmetry.", "The gap depends on the magnetic order: on the k-points of the final runs in r²SCAN+U+rVV10, an order with opposed spins at +5.7 meV per Mn has a gap about 0.4 eV wider than the given order's.", "The crystal has moments on Cu, which has no U, and in our tests on such compounds the gap in r²SCAN+U+rVV10 was typically a third of HSE06's."]}, "run_times": {"this_property": ["Drawing of randomly displaced supercells: 3 s on 4 vCPUs (AMD EPYC).", "r²SCAN+U+rVV10 single point, 34 runs (spin-polarised): from 2.4 min (160 atoms, 4 k-points) to 16 min (200 atoms, 8 k-points) on 16 vCPUs, summing to 4.7 h.", "r²SCAN+U+rVV10 single point, 2 runs (200 atoms, 10 k-points, spin-polarised): 9.1 to 11 min each on 32 vCPUs (Intel Xeon).", "PBEsol+U single point, 3 runs (40 atoms, spin-polarised): from 16 s (16 k-points) to 77 s (64 k-points) on 16 vCPUs (Intel Xeon), summing to 1.9 min.", "PBEsol+U single point (10 atoms, 144 k-points, spin-polarised): 29 s on 4 vCPUs (Intel Xeon).", "PBEsol+U search for the lowest filling of the orbitals (40 atoms, 9 k-points, spin-polarised, light settings): 81 s on 4 vCPUs (Intel Xeon).", "PBEsol+U relaxation, 2 runs (40 atoms, spin-polarised): 41 s (36 k-points, 3 steps) and 54 s (18 k-points, 7 steps) on 16 vCPUs (Intel Xeon).", "PBEsol+U single point with band energies (10 atoms, 144 k-points, bands at 62 k-points, spin-polarised): 25 s on 16 vCPUs (Intel Xeon).", "PBEsol+U single point with band energies, 2 runs (10 atoms, 144 k-points, spin-polarised): 20 s (bands at 7 k-points) and 38 s (bands at 15 k-points) on 4 vCPUs (Intel Xeon).", "PBEsol+U DFPT permittivity and Born charges with their ground state (10 atoms, 144 k-points, 10×10×10 k-mesh for the density and further k-points of its own for the field's response, spin-polarised): 2.0 min on 32 vCPUs (Intel Xeon).", "phono3py and FourPhonon, phonon Boltzmann transport with three-phonon scattering and randomly sampled four-phonon processes, after a fit of force constants to given forces (20 atoms, 405 three-phonon q-points): 3.4 min on 16 vCPUs (AMD EPYC).", "Together these used 89 vCPU-hours."]}}